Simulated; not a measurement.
{"formula": "Y3SbO7", "space_group": "Cmcm", "property": "quasiparticle band gap", "method": {"name": "G₀W₀ from r²SCAN, without phonons or spin–orbit coupling, but for the values that name the coupling", "program": "dft", "known_error": "In our tests on 25 oxides such as SnO₂, CaO and LaAlO₃, G₀W₀ from r²SCAN missed 12 measured band gaps by 0.4 eV on average, either way, and lay 0.3 above 13 edges of absorption."}, "notes": ["For the gap with spin–orbit coupling, each band edge is moved as the coupling moves it in r²SCAN.", "Excitons absorb light below this gap: by some tens of meV in a covalent semiconductor, by up to several tenths of an eV in an oxide, and by 1 to 4 eV where molecular ions or separate groups, such as NO₂⁻ or VO₄³⁻, hold them.", "The DFT code gives the quasiparticle levels, and our own scripts extrapolate them in plane waves and k-points and interpolate them onto a denser mesh of k-points.", "Coordinates of k are in the reciprocal axes of the conventional cell."], "caution": "The crystal's structure or ground state is in some doubt; see the notes after the results.", "values": {"band_gap_eV": 5.51, "gap_type": "indirect", "valence_top_at": "zone-boundary point k = (0, 1, 0)", "conduction_bottom_at": "Γ", "least_direct_gap_eV": 5.77, "least_direct_gap_at": "Γ", "numerical_error_eV": 0.07, "quasiparticle_weight_at_valence_top": 0.78, "quasiparticle_weight_at_conduction_bottom": 0.83, "gap_between_the_same_states_in_r²SCAN_eV": 3.84, "gap_between_the_same_states_with_bare_exchange_eV": 13.4, "band_gap_with_spin_orbit_eV": 5.51, "least_direct_gap_with_spin_orbit_eV": 5.77}, "structure": {"cell": {"a": 7.422, "b": 10.495, "c": 7.462}, "sites": [["Y", "4a", 0, 0, 0], ["Y", "8g", 0.2343, 0.2656, 0.25], ["Sb", "4b", 0, 0.5, 0], ["O", "4c", 0, 0.1376, 0.25], ["O", "4c", 0, 0.4322, 0.25], ["O", "4c", 0, 0.8703, 0.25], ["O", "16h", 0.1959, 0.3755, 0.5299]], "relaxed_in": "r²SCAN", "starting_structure": "a calculated one from the Materials Project"}, "ground_state": {"method": "r²SCAN", "program": "dft", "energy_above_hull_meV_per_atom": 0, "band_gap_eV": 3.84, "band_gap_with_spin_orbit_eV": 3.84, "magnetic_order": "none"}, "notes_on_the_results": {"notes": ["On 27 k-points, with the screening and the empty bands cut off at 100 eV, G₀W₀'s gap is an unconverged 5.27 eV. Extrapolating the mesh, from 8 and 27 points, changes that by 0.00 eV. Extrapolating the basis, by runs with harder PAW files and cutoffs of up to 260 eV on a coarser mesh, and by a remainder that is fitted to higher cutoffs in small cells, changes it by +0.24 eV. An edge lies between the mesh's points, where the correction is interpolated. The numerical error is about ±0.07 eV, mostly from the basis.", "Spin–orbit coupling changes r²SCAN's gap by under 0.02 eV.", "The remaining notes are on the crystal's structure and ground state.", "Learned potentials relaxed some other structures of this formula and put them higher, and DFT didn't calculate them, so one may still be lower."]}, "run_times": {"this_property": ["G₀W₀@r²SCAN quasiparticle energies with their ground state, 3 runs (22 atoms): from 24 s (4 k-points, 750 bands, 100 eV screening cutoff) to 57 s (4 k-points, 806 bands, 105 eV screening cutoff) on 4 vCPUs (Intel Xeon), summing to 2.2 min.", "G₀W₀@r²SCAN quasiparticle energies with their ground state, 2 runs (22 atoms): 28 s (3×3×3 k-mesh, 750 bands, 100 eV screening cutoff) and 33 s (4 k-points, 1,495 bands, 165 eV screening cutoff) on 16 vCPUs (Intel Xeon).", "G₀W₀@r²SCAN quasiparticle energies with their ground state (22 atoms, 4 k-points, 2,862 bands, 260 eV screening cutoff): 43 s on 60 vCPUs (AMD EPYC).", "r²SCAN single point with band energies (22 atoms, 36 k-points, bands at 8 k-points): 10 s on 4 vCPUs (Intel Xeon 6975P-C).", "r²SCAN+SOC single point with band energies (22 atoms, 36 k-points, with a search for the band edges over many further k-points): 3 s on one H100 GPU.", "Together these used 69 vCPU-minutes and 3 s of an H100."]}}